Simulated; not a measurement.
{"formula": "Sc4ZrGa5", "space_group": "P4/mmm", "property": "altermagnetism and spin splitting", "method": {"name": "r²SCAN", "program": "dft", "known_error": "Its classing of a given order agreed with a second analysis for all 137 antiferromagnets in our tests, so it is as sure as the calculated order and structure."}, "caution": "The crystal's structure or ground state is in some doubt; see the notes after the results.", "values": {"is_altermagnet": false, "largest_spin_moment_within_a_sphere_μB": 0.27}, "structure": {"cell": {"a": 3.058, "c": 19.865}, "sites": [["Sc", "2g", 0, 0, 0.2007], ["Sc", "2g", 0, 0, 0.4001], ["Zr", "1a", 0, 0, 0], ["Ga", "1d", 0.5, 0.5, 0.5], ["Ga", "2h", 0.5, 0.5, 0.101], ["Ga", "2h", 0.5, 0.5, 0.3006]], "relaxed_in": "r²SCAN", "starting_structure": "a calculated one from the Alexandria database"}, "ground_state": {"method": "r²SCAN", "program": "dft", "energy_above_hull_meV_per_atom": 69, "magnetic_order": "antiferromagnetic", "kind_of_order_is_decided_in_this_method": false}, "notes_on_the_results": {"notes": ["In the calculated order, spins are parallel out to 3.06 Å, and opposed in all of the Sc1–Sc2 pairs at 3.96 Å and in all of the Sc2–Sc2 pairs at 3.97 Å. An element's sites are numbered as they come in the structure. The real crystal's pattern can be another.", "It isn't an altermagnet, since an inversion takes one spin's atoms to the other's, which makes the two spins' bands the same at every k-point. None of the orders that were searched is one.", "The remaining notes are on the crystal's structure and ground state.", "The magnetic order is undecided, since the lowest states are too close to rank with confidence. DFT often gives a metal weak moments that the real one lacks, so this one's may not be real."]}}